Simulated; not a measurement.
{"formula": "Sc3GaS", "space_group": "Pnma", "property": "relaxed structure and formation energy", "method": {"name": "r²SCAN", "program": "dft", "known_error": "On compounds other than oxides and halides in our tests, it missed measured formation enthalpies by 0.06 eV per atom and volumes by 1.6% on average. Its competing phases and elements may have used any of our builds. Put on one zero, their energies agreed within 0.13 meV per atom in nine of ten, but about one magnetic run in fifty ended in another state."}, "notes": ["A learned potential took the relaxation's first steps, and DFT finished it. No distortion of lower symmetry was looked for, except any that an order of spins or orbitals brings, so the crystal may be unstable against one.", "The hull is built from a list of measured and predicted phases of these elements, in the same method. Most of those were relaxed by a learned potential and then loosely by DFT, which in a few left the potential's cell as it was.", "In our tests the cohesive energies of 22 transition metals missed by 0.4 eV per atom on average, and a compound carries its elements' errors in proportion.", "The states at the Fermi level are averaged over about 0.1 eV.", "A label such as Sc1 counts that element's sites, in the structure's order.", "The formation energy is relative to hcp Sc (ferromagnetic in r²SCAN, unlike the real metal; the moments lower that metal by about 40 meV per Sc atom), α-Ga and orthorhombic S₈.", "Our list of phases has no other structure of this formula, so none was compared."], "caution": "Some of these results are doubtful; see the notes after them.", "values": {"formation_energy_eV_per_atom": -1.157, "energy_above_hull_meV_per_atom": 24, "cohesive_energy_eV_per_atom": 4.73, "band_gap_eV": 0.0, "states_at_fermi_level_per_eV_per_atom": 0.51, "unenhanced_sommerfeld_coefficient_mJ_per_K2_per_mol_of_atoms": 1.19, "density_g_per_cm3": 3.96, "volume_Å3_per_atom": 19.87, "magnetic_order": "antiferromagnetic", "kind_of_order_is_decided_in_this_method": false, "net_moment_μB_per_formula_unit": 0.0, "dimensions_of_bonding": 3, "is_polar": false, "nearest_neighbours_Å": {"Sc–S": 2.48, "Sc–Ga": 2.88}, "neighbours": {"Sc1": "3 S (1 at 2.53 and 2 at 2.54 Å), 2 Ga at 2.96 and 3.33 Å and 11 Sc at 3.19 to 3.62 Å", "Sc2": "2 S at 2.51 Å (93° apart), 3 Ga (2 at 2.88 and 1 at 3.19 Å) and 10 Sc at 3.20 to 3.72 Å", "Sc3": "1 S at 2.48 Å, 4 Ga (2 at 2.93 and 2 at 2.96 Å) and 9 Sc at 3.19 to 3.72 Å", "Ga": "9 Sc at 2.88 to 3.33 Å", "S": "6 Sc at 2.48 to 2.54 Å [SSc₆ octahedron, angles 84 to 95°]"}, "shortest_distances_of_other_pairs_Å": {"Ga–Ga": 3.62}, "lowest_mixture_of_other_formulas": [{"formula": "Sc6GaS4", "space_group": "Cmcm", "share_of_atoms": 0.55, "formation_energy_eV_per_atom": -1.703, "structure_is_from": "Alexandria"}, {"formula": "Sc2Ga", "space_group": "P6_3/mmc", "share_of_atoms": 0.45, "formation_energy_eV_per_atom": -0.543, "structure_is_by_analogy": true}], "energy_above_that_mixture_meV_per_atom": 24}, "structure": {"cell": {"a": 8.143, "b": 3.625, "c": 13.462}, "sites": [["Sc", "4c", 0.0306, 0.25, 0.115], ["Sc", "4c", 0.1598, 0.25, 0.5168], ["Sc", "4c", 0.2992, 0.25, 0.7803], ["Ga", "4c", 0.4278, 0.25, 0.1743], ["S", "4c", 0.1635, 0.25, 0.945]], "relaxed_in": "r²SCAN", "before_relaxation": {"source": "a calculated one from the Alexandria database", "space_group": "Pnma", "cell": {"a": 8.148, "b": 3.624, "c": 13.56}, "sites": [["Sc", "4c", 0.0318, 0.25, 0.1144], ["Sc", "4c", 0.1605, 0.25, 0.5169], ["Sc", "4c", 0.2999, 0.25, 0.7811], ["Ga", "4c", 0.4249, 0.25, 0.1752], ["S", "4c", 0.1634, 0.25, 0.9445]]}}, "notes_on_the_results": {"notes": ["Through its 3 S, Sc1 shares edges with 3 Sc, and corners with 9 Sc (Sc–S–Sc 84 to 179°). Through its 2 S, Sc2 shares an edge with 1 Sc, and corners with 8 Sc (Sc–S–Sc 84 to 175°). Through its 1 S, Sc3 shares corners with 5 Sc (Sc–S–Sc 90 to 179°). That count leaves out Ga.", "The relaxed crystal is itself among the listed phases, one from Alexandria.", "The magnetic order is undecided, since the lowest states are too close to rank with confidence. Only some starts reach its moments, and DFT often gives such a metal moments that the real one lacks, so this one's may not be real."]}, "run_times": {"relaxation_and_ground_state": ["The learned potential PET-MAD, first guess at the structure, which DFT may not use (20 atoms): 12 s on 4 vCPUs (AMD EPYC).", "r²SCAN single point, 2 runs (20 atoms): 16 s (84 k-points, light settings) and 30 s (30 k-points, spin-polarised) on 4 vCPUs (AMD EPYC).", "r²SCAN single point, 14 runs: from 14 s (20 atoms, 220 k-points) to 76 s (20 atoms, 220 k-points, spin-polarised) on 16 vCPUs, summing to 7.3 min.", "r²SCAN relaxation, 2 runs (20 atoms, 96 k-points, 5 steps): 20 s and 42 s (spin-polarised) on 16 vCPUs (AMD EPYC).", "r²SCAN single point with band energies (20 atoms, 220 k-points, bands at 128 k-points, spin-polarised): 2.9 min on 16 vCPUs (Intel Xeon).", "Together these used 3.1 vCPU-hours."]}}